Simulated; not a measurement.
{"formula": "SrCu4Ga4", "space_group": "I4/m", "property": "Bader charges", "method": {"name": "r²SCAN, with Bader's analysis of the density", "program": "our DFT code", "known_error": "In our tests on over 100 crystals, our DFT code's and VASP's mean charges of an element differed by 0.01 e in the median, and by about 0.3 e at most, in perchlorates, where our DFT code's match a calculation with all the electrons."}, "notes": ["A Bader charge is not an oxidation state: in a salt it's usually smaller, and in an alloy it also counts how the atoms share the space.", "Our own script averages the atoms' charges, and gives any maximum of the density on a bond between two like atoms of a non-metal or metalloid to those atoms.", "Electrons between the atoms, as in an electride, count as an atom's unless the density has a maximum there."], "structure": {"cell": {"a": 8.379, "c": 4.512}, "sites": [["Sr", "2a", 0, 0, 0], ["Cu", "8h", 0.2016, 0.3246, 0], ["Ga", "8h", 0.1144, 0.6078, 0]], "relaxed_in": "r²SCAN", "starting_structure": "a calculated one from the Alexandria database"}, "values": {"mean_charges_e": {"Sr": 1.44, "Cu": -0.39, "Ga": 0.02}, "mean_basin_volumes_Å3": {"Sr": 21.2, "Cu": 17.7, "Ga": 16.6}}, "ground_state": {"method": "r²SCAN", "program": "our DFT code", "energy_above_hull_meV_per_atom": 99, "magnetic_order": "none"}, "run_times": {"this_property": ["Our DFT code, r²SCAN single point with Bader charges (9 atoms, 648 k-points): 55 s on 4 vCPUs (Intel Xeon)."]}}